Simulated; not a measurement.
{"material": "amorphous Zn₆₂Ga₃₈ oxide", "family": "amorphous oxide semiconductors", "design": {"base": "Zn", "second": "Ga", "second_percent": 38, "third": null, "third_percent": 0, "fourth": null, "fourth_percent": 0}, "nominal_atomic_percent": {"Ga": 17.35, "O": 54.34, "Zn": 28.31}, "method": "One cell of this glass, which learned potentials quenched from the melt and DFT then relaxed. One cell's values scatter about the glass's. Springs kept the hot anions from pairing. So fast a quench leaves more disorder than a real glass has, and the composition may really crystallise or unmix. VASP then calculated the cells in r²SCAN+rVV10 at one k-point, without spin. A cell counts as relaxed if no force is over 0.15 eV/Å. A learned potential proposes how the ions follow a strain or a field, and directions in which it slides are pinned. That can leave one cell's modulus a fifth too high. The moduli are Voigt's averages, an upper bound. Neighbours are counted within 1.32 times the cation's usual distance to its three nearest anions, and their means are over the cations. The mean bond length averages each kind of bond's median. The formation energy is from the elements' crystals and molecules, whose runs had their own cutoff and k-meshes, with no correction. The electrons' responses are plain r²SCAN's. ε∞ is from our DFT code, by perturbation theory on a 3×3×3 mesh, with the cells as VASP had relaxed them. The ions' part of κ is VASP's, with Born charges from a finite field at one k-point. The spectrum is VASP's, of independent electrons on a 3×3×3 mesh, with the empty bands raised by HSE06's shift. Tauc's line is fitted where α is 30,000 to 200,000 per cm, and no gap is given where it ends well below the cells' lowest transitions. The index is at 633 nm, from our DFT code's ε∞, with that spectrum's dispersion.", "check_against_measurements": {"summary": "Against measurements on dense films and bulk glasses of oxides and oxynitrides, this method's mean error, and its root-mean-square error in a change, were: density 1% low and 5% (45 cases); Young's modulus 18% low and 21% (29 cases); index 1% high and 3% (34 cases); dielectric constant κ 3% low and 37% (76 cases); Tauc gap 13% low and 23% (31 cases, and 1 with no value). Over amorphous materials of all sorts, they were 1% high and 2% for 50 bond lengths, and 1% high and 13% for 53 coordination numbers. No formation energy or thermal conductivity was compared. Those cases had ε∞ from VASP's finite field at one k-point, so the index and κ with our DFT code's ε∞ haven't been compared with measurements.", "properties": {"density": {"bar": "met", "least_change_taken_as_resolved": "12%"}, "Young's modulus": {"bar": "missed, with an error in a change of 21% (23% among films), against a bar of 11% and 64% for predicting no change", "least_change_taken_as_resolved": "26%"}, "refractive index": {"bar": "missed, with an error in a change of 4.1% among films, against a bar of 3.5% and 19% for predicting no change", "least_change_taken_as_resolved": "7%"}, "dielectric constant κ": {"bar": "missed, with an error in a change of 37% (45% among films), against a bar of 15% and 90% for predicting no change", "least_change_taken_as_resolved": "57%"}, "mean bond length": {"bar": "missed, with an error in a change of 2.7% among films, against a bar of 2% and 22% for predicting no change", "least_change_taken_as_resolved": "4%"}, "mean coordination number": {"bar": "missed, with an error in a change of 13% (15% among films), against a bar of 10% and 69% for predicting no change", "least_change_taken_as_resolved": "17%"}}}, "atoms_in_the_cell": {"Ga": 18, "O": 56, "Zn": 29}, "density_g_per_cm3": 5.232, "youngs_modulus_gpa": 93.173, "mean_coordination": 4.149, "mean_bond_length_angstrom": 1.932, "formation_energy_ev_per_atom": -1.74, "static_dielectric_constant": 11.567, "refractive_index": 1.987, "bulk_modulus_gpa": 96.72, "shear_modulus_gpa": 34.781, "electronic_dielectric_constant": 3.782, "hse06_gap_between_levels_at_gamma_ev": 2.843, "failures": [], "structure_from_the_learned_potential": {"cubic_cell_side_angstrom": 10.899, "positions_angstrom": {"Ga": [[4.243, 0.835, 3.034], [9.422, 1.875, 0.958], [2.587, 6.005, 2.221], [5.567, 10.546, 5.379], [5.597, 6.456, 10.639], [6.705, 4.887, 1.925], [4.007, 8.016, 8.34], [0.565, 4.321, 0.108], [2.461, 9.88, 6.087], [10.145, 9.812, 2.098], [6.685, 8.918, 10.5], [2.338, 2.073, 9.339], [4.542, 3.869, 3.991], [5.246, 1.615, 8.229], [7.012, 10.542, 2.04], [0.849, 4.979, 4.915], [0.506, 7.916, 4.185], [0.165, 0.981, 7.16]], "O": [[4.942, 5.168, 9.585], [2.607, 3.666, 8.415], [9.564, 10.838, 7.259], [2.076, 5.42, 0.49], [4.969, 8.157, 9.993], [5.922, 0.52, 6.98], [6.743, 8.683, 1.558], [2.036, 3.752, 5.63], [0.036, 4.268, 9.283], [4.287, 10.159, 2.04], [10.209, 5.899, 0.453], [6.286, 3.797, 3.336], [10.383, 4.089, 4.102], [7.659, 9.552, 9.021], [0.215, 5.718, 6.569], [10.555, 0.583, 1.539], [6.599, 2.078, 9.407], [6.089, 0.356, 3.615], [2.747, 6.669, 8.302], [8.248, 4.604, 8.595], [1.097, 0.866, 8.743], [8.771, 7.652, 7.257], [3.876, 10.123, 4.953], [7.767, 2.18, 5.428], [9.237, 1.606, 10.057], [5.326, 7.795, 7.097], [4.793, 4.998, 5.444], [5.361, 6.066, 1.519], [2.401, 1.436, 2.812], [4.717, 1.912, 1.393], [6.421, 10.756, 0.188], [10.352, 2.701, 7.024], [9.598, 7.587, 4.201], [1.471, 0.575, 5.903], [6.503, 7.438, 4.137], [0.354, 8.448, 8.954], [1.822, 2.65, 0.129], [10.327, 3.426, 1.28], [2.297, 10.297, 0.212], [3.247, 4.4, 2.825], [4.257, 2.133, 4.523], [8.073, 4.938, 5.764], [0.807, 9.181, 2.878], [2.953, 9.481, 7.86], [1.172, 6.225, 3.556], [7.766, 1.577, 1.793], [9.644, 8.682, 0.75], [1.353, 8.4, 5.761], [7.216, 4.121, 0.346], [3.358, 7.598, 2.464], [5.324, 3.293, 7.41], [7.193, 9.706, 5.75], [8.572, 10.107, 3.015], [7.385, 7.018, 10.497], [8.216, 5.826, 2.469], [3.924, 1.138, 9.394]], "Zn": [[7.172, 2.041, 3.605], [2.562, 9.276, 1.945], [8.597, 5.359, 10.367], [9.456, 3.048, 8.857], [8.334, 7.474, 1.45], [2.223, 1.963, 4.721], [1.119, 7.314, 7.42], [8.154, 6.235, 4.393], [5.269, 7.84, 2.573], [8.138, 8.824, 4.388], [1.688, 9.949, 9.317], [0.861, 4.093, 7.542], [7.071, 8.501, 7.369], [10.707, 7.539, 10.527], [7.778, 0.493, 9.591], [4.297, 0.139, 0.237], [3.108, 2.984, 1.543], [9.925, 4.916, 2.417], [9.568, 9.126, 8.178], [6.586, 3.758, 6.053], [9.068, 5.812, 7.239], [3.009, 5.261, 9.607], [6.377, 2.3, 0.477], [9.324, 3.329, 5.462], [7.931, 0.535, 6.475], [5.39, 6.802, 5.515], [3.65, 4.121, 6.806], [1.463, 0.89, 1.177], [6.415, 4.063, 9.034]]}}, "structure_relaxed_by_dft": {"cubic_cell_side_angstrom": 10.87, "positions_angstrom": {"Ga": [[4.229, 0.79, 3.049], [9.404, 1.888, 0.965], [2.597, 5.987, 2.215], [5.563, 10.492, 5.365], [5.566, 6.45, 10.623], [6.651, 4.88, 1.93], [3.999, 7.998, 8.309], [0.567, 4.325, 0.11], [2.453, 9.848, 6.041], [10.119, 9.797, 2.1], [6.695, 8.89, 10.478], [2.34, 2.066, 9.319], [4.504, 3.85, 4.0], [5.235, 1.611, 8.202], [7.011, 10.523, 2.041], [0.839, 4.952, 4.888], [0.503, 7.874, 4.159], [0.162, 0.982, 7.127]], "O": [[4.921, 5.157, 9.559], [2.597, 3.66, 8.397], [9.541, 10.806, 7.242], [2.074, 5.441, 0.481], [4.944, 8.159, 9.973], [5.897, 0.48, 6.975], [6.753, 8.664, 1.562], [2.026, 3.73, 5.612], [0.02, 4.308, 9.255], [4.303, 10.078, 2.035], [10.19, 5.916, 0.487], [6.257, 3.786, 3.354], [10.344, 4.054, 4.079], [7.673, 9.513, 8.995], [0.209, 5.701, 6.534], [10.54, 0.601, 1.555], [6.609, 2.071, 9.363], [6.079, 0.342, 3.612], [2.748, 6.636, 8.241], [8.229, 4.601, 8.583], [1.094, 0.864, 8.716], [8.784, 7.633, 7.211], [3.866, 10.09, 4.894], [7.738, 2.169, 5.424], [9.244, 1.594, 10.03], [5.324, 7.789, 7.069], [4.739, 5.019, 5.427], [5.298, 6.069, 1.537], [2.399, 1.392, 2.804], [4.713, 1.876, 1.404], [6.416, 10.737, 0.177], [10.322, 2.705, 7.011], [9.565, 7.544, 4.133], [1.449, 0.56, 5.858], [6.486, 7.449, 4.11], [0.371, 8.417, 8.931], [1.81, 2.653, 0.135], [10.293, 3.446, 1.284], [2.305, 10.247, 0.207], [3.211, 4.361, 2.817], [4.234, 2.108, 4.536], [8.03, 4.939, 5.761], [0.807, 9.153, 2.865], [2.957, 9.473, 7.817], [1.136, 6.184, 3.507], [7.746, 1.575, 1.792], [9.597, 8.695, 0.728], [1.352, 8.361, 5.731], [7.175, 4.112, 0.344], [3.321, 7.586, 2.552], [5.301, 3.292, 7.386], [7.195, 9.67, 5.741], [8.568, 10.109, 3.04], [7.366, 6.993, 10.479], [8.176, 5.799, 2.461], [3.927, 1.129, 9.39]], "Zn": [[7.158, 2.035, 3.6], [2.548, 9.241, 1.947], [8.582, 5.347, 10.364], [9.426, 3.047, 8.834], [8.332, 7.457, 1.48], [2.196, 1.953, 4.693], [1.103, 7.284, 7.39], [8.11, 6.209, 4.379], [5.228, 7.901, 2.573], [8.133, 8.798, 4.382], [1.687, 9.918, 9.282], [0.861, 4.087, 7.52], [7.076, 8.469, 7.351], [10.692, 7.547, 10.52], [7.785, 0.484, 9.553], [4.304, 0.088, 0.228], [3.116, 2.953, 1.534], [9.927, 4.959, 2.421], [9.562, 9.101, 8.163], [6.554, 3.752, 6.026], [9.058, 5.792, 7.232], [2.988, 5.255, 9.585], [6.356, 2.272, 0.459], [9.283, 3.331, 5.453], [7.912, 0.526, 6.453], [5.369, 6.806, 5.476], [3.629, 4.132, 6.795], [1.47, 0.874, 1.16], [6.402, 4.062, 9.017]]}}, "run_times": ["r²SCAN response to a field in our DFT code, 4 runs (103 atoms): 27 to 28 s each on one H100."]}